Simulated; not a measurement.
{"formula": "Fr2MnSe2", "space_group": "Ibam", "property": "band gap", "method": {"name": "HSE06, without phonons or spin–orbit coupling, but for the values that name the coupling", "program": "dft", "known_error": "In our tests on eight chalcogenides of divalent manganese, HSE06 missed the measured gap by 0.3 eV on average, and was about 1 eV too narrow in the one oxide."}, "notes": ["Whether the gap is direct is judged in the zone of the magnetic cell, which is twice as large as the crystal's primitive cell and folds its bands.", "Excitations within a partly filled d shell can absorb light far below this gap.", "That is with the moments along c, and is only an estimate, since a magnet's band edges may be other states in the two methods.", "The remaining notes are on the crystal's structure and ground state.", "Nearly all the compounds of Fr from which the hull is built are copies of like elements' compounds, so a missing competing phase is likelier than usual.", "r²SCAN+rVV10 can choose the wrong magnetic order, or give one to a crystal that really has none."], "structure": {"cell": {"a": 7.63, "b": 14.608, "c": 6.661}, "sites": [["Fr", "8j", 0.1627, 0.3496, 0], ["Mn", "4a", 0, 0, 0.25], ["Se", "8j", 0.1767, 0.0949, 0]], "relaxed_in": "r²SCAN+rVV10", "starting_structure": "a guess, made by putting other elements into another crystal's structure, with its cell estimated from like compounds, by learned potentials and a fit to DFT's volumes"}, "values": {"band_gap_eV": 2.67, "gap_type": "indirect", "least_direct_gap_eV": 2.85, "band_gap_with_spin_orbit_eV": 2.62}, "ground_state": {"method": "r²SCAN+rVV10", "program": "dft", "energy_above_hull_meV_per_atom": 0, "band_gap_eV": 2.07, "band_gap_with_spin_orbit_eV": 2.02, "magnetic_order": "antiferromagnetic"}, "notes_on_the_results": {"notes": ["The gap with spin–orbit coupling is HSE06's, less the 0.05 eV that the coupling takes from the gap in r²SCAN+rVV10 on this structure."]}, "run_times": {"this_property": ["HSE06 single point (20 atoms, 8 k-points, spin-polarised): 32 s on 32 vCPUs (Intel Xeon)."]}}